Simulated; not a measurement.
{"material": "P6₃/mmc RhTe(10-10) on P4₂/mnm CrO₂(110)", "family": "joints between two conductors", "design": {"substrate": "CrO2", "film": "RhTe", "fit": 1}, "method": "One abrupt interface between two stoichiometric slabs in vacuum, at 0 K, with the film strained to the substrate. Indices are on the axes of each space group's standard setting. Each crystal was relaxed beforehand in r²SCAN+rVV10 in VASP. The learned potential PET-MAD ranked its faces and endings, and with D3 chose the arrangement, and but for magnetic metals and some other magnets set the film's thinning and inner displacements and each slab's far face, which DFT holds as they are. r²SCAN+rVV10 in our DFT code (PAW, 480 eV, dipole correction) relaxed up to 6 Å on each side of the interface, and the same atoms of each slab alone, for up to three pairs of endings. The values are those of the pair with the highest work of separation less the cost of its two cuts, which is the potential's less what the bare slabs gain in DFT.", "check_against_measurements": {"summary": "The works were compared with published values for 30 pairs. The 6 pairs of solid elements, whose values rest on estimated surface energies, were 0.27 J/m² off (root mean square), but the 24 of a metal on a carbide, nitride or boride, mostly measured as liquid drops and then raised by 28% (the median by which the solid metals' calculated surface energies exceed their liquids' measured surface tensions), were 1.3 J/m² too high on average, and their differences hardly beat predicting none (1.15 against 1.26 J/m²). The work functions of 41 faces, nearly all of elements, were 0.31 eV off, and 0.11 eV too low on average. Works between other compounds, and the distance, are unchecked. About a fifth of the library was added after this comparison: most of its magnets, ordered alloys and semimetals, every crystal of over 24 atoms, and those with Pr, Nd or a noble gas.", "properties": {"work of separation": {"bar": "missed, with an error in a change of 1.18 J/m², against a bar of 0.45 and 1.44 for predicting no change", "least_change_taken_as_resolved": "1.45 J/m²"}, "contact potential": {"bar": "missed, with an error in a change of 0.41 eV, against a bar of 0.30 and 0.82 for predicting no change", "least_change_taken_as_resolved": "0.45 eV"}}}, "warnings": ["r²SCAN often makes a magnetic metal's moments too large, as it may CrO₂'s.", "Nothing tests how far the two crystals would react in time, or whether this interface could be grown. Other faces, endings or oxygen contents can give very different values."], "caution": "Some of these results are doubtful; see the notes after them.", "substrate": {"formula": "CrO2", "space_group": "P4_2/mnm", "lattice_lengths_A": [4.406, 4.406, 2.914], "face": "(110)", "cells_in_the_ending": 1, "outer_planes_before_relaxing": "O, Cr₂O₂ at 1.2 Å, O at 2.5 Å", "on_the_relaxed_bare_face": "each element's outermost atom lies at a depth of 0.0 Å for O and 0.9 Å for Cr", "bare_work_function_eV": 6.06}, "film": {"formula": "RhTe", "space_group": "P6_3/mmc", "lattice_lengths_A": [4.006, 4.006, 5.693], "face": "(10-10)", "cells_in_the_ending": 1, "outer_planes_before_relaxing": "Te, Rh₂ at 1.2 Å, Te at 2.3 Å", "on_the_relaxed_bare_face": "each element's outermost atom lies at a depth of 0.0 Å for Te and 1.1 Å for Rh", "note": "The lattice lengths are the unstrained crystal's, and the bare levels the strained film's.", "bare_work_function_eV": 4.78}, "fit": "3 cells of RhTe(10-10) on 4 of CrO₂(110), with [0001] along [001], in 72.6 Å² and 144 atoms; the film is strained by +3.7% and +2.4% in the plane and −3.4% along its normal", "values": {"work_of_separation_J_per_m2": 0.72, "shortest_distance_across_A": 1.92, "contact_potential_eV": -1.28}, "standard_errors": {}, "definitions": {"work_of_separation_J_per_m2": "The energy to part the interface into two relaxed slabs, with the film still strained.", "shortest_distance_across_A": "The shortest distance between an atom of the substrate and one of the film.", "contact_potential_eV": "The film's work function less the substrate's, on the bare faces that join."}, "search": ["the learned potential PET-MAD, with D3's dispersion, relaxed 32 placings, and has a work of separation of 0.61 J/m² for this one", "CrO₂ ends, before relaxing and in one cell of its face, in O, Cr₂O₂ at 1.2 Å, O at 2.5 Å", "RhTe ends, before relaxing and in one cell of its face, in Te, Rh₂ at 1.2 Å, Te at 2.3 Å", "the potential has no spin, and was given V in place of Cr", "in the search, magnetic CrO₂ kept its bulk's structure throughout"], "other_endings": [], "bonding": "shortest distance across 1.92 Å (Te–O, the film's atom first); contacts within 1.17 times their covalent radii and 0.7 Å of both atoms' shortest: Te–O 1.4 per nm² at 1.92 Å, Rh–O 2.8 per nm² at 2.16–2.21 Å, Te–Cr 2.8 per nm² at 3.08 Å", "magnetism": ["bulk CrO₂ is ferromagnetic, with 2.3 µB on Cr and 2.0 µB for each formula unit, which came lowest from 7 collinear starts in VASP's r²SCAN before it was relaxed, by 91 meV for each magnetic atom; longer and non-collinear orders weren't tried, and the real crystal's may differ", "in our DFT code's spheres, which differ from VASP's, its magnetic atoms nearest the interface have 1.7 to 2.0 µB on Cr, against 0.9 to 2.0 µB on Cr at the bare face; inside the slab they have 1.8 µB on Cr", "with spins started as in the bulk, the joined cell has 66.5 µB, and its parts 64.0"], "moments_of_the_structures_atoms_bohr_magnetons": [-0.35, 2.11, 1.73, -0.1, -0.1, -0.1, -0.11, 1.84, 1.84, -0.11, -0.11, -0.11, -0.1, 1.85, 1.88, -0.1, -0.1, -0.09, -0.1, 1.73, 1.93, -0.06, -0.06, -0.11, -0.35, 2.1, 1.73, -0.1, -0.1, -0.1, -0.12, 1.84, 1.82, -0.11, -0.11, -0.12, -0.1, 1.91, 1.88, -0.1, -0.1, -0.09, -0.13, 1.73, 1.85, -0.07, -0.07, -0.09, -0.36, 2.1, 1.73, -0.1, -0.1, -0.1, -0.11, 1.84, 1.84, -0.11, -0.11, -0.12, -0.09, 1.89, 1.9, -0.1, -0.1, -0.09, -0.13, 1.95, 1.9, -0.06, -0.06, -0.01, -0.36, 2.1, 1.73, -0.1, -0.1, -0.1, -0.11, 1.84, 1.82, -0.11, -0.11, -0.12, -0.09, 1.91, 1.9, -0.11, -0.11, -0.09, -0.14, 1.95, 1.91, -0.08, -0.08, -0.1, -0.0, 0.01, 0.01, 0.0, 0.0, -0.0, -0.0, 0.0, 0.0, 0.0, -0.0, 0.01, 0.0, 0.02, 0.01, -0.01, 0.0, 0.01, 0.01, 0.0, 0.0, -0.0, -0.0, 0.0, 0.0, 0.0, -0.0, 0.0, 0.0, -0.06, -0.01, -0.01, -0.0, -0.0, 0.0, 0.0, 0.0, -0.0, -0.0, -0.0, 0.0, -0.01, 0.0, 0.0, -0.0, 0.02, 0.01, 0.0], "structure": {"cell_A": [[5.828, 0.0, 0.0], [0.0, 12.463, 0.0], [0.0, 0.0, 40.32]], "symbols": "O Cr Cr O O O O Cr Cr O O O O Cr Cr O O O O Cr Cr O O O O Cr Cr O O O O Cr Cr O O O O Cr Cr O O O O Cr Cr O O O O Cr Cr O O O O Cr Cr O O O O Cr Cr O O O O Cr Cr O O O O Cr Cr O O O O Cr Cr O O O O Cr Cr O O O O Cr Cr O O O Te Rh Rh Te Te Rh Rh Te Te Rh Rh Te Te Rh Rh Te Te Rh Rh Te Te Rh Rh Te Te Rh Rh Te Te Rh Rh Te Te Rh Rh Te Te Rh Rh Te Te Rh Rh Te Te Rh Rh Te", "substrate_atoms": 96, "positions_from_the_learned_potential_A": [[0.0, 0.0, 7.4], [0.0, 3.12, 8.63], [1.46, 0.0, 8.63], [1.46, 1.89, 8.63], [1.46, 4.35, 8.63], [0.0, 0.0, 9.86], [0.0, 3.12, 10.52], [0.0, 0.0, 11.75], [1.46, 3.12, 11.75], [1.46, 5.0, 11.75], [1.46, 1.23, 11.75], [0.0, 3.12, 12.98], [0.0, 0.0, 13.63], [0.0, 3.12, 14.86], [1.46, 0.0, 14.86], [1.46, 1.89, 14.86], [1.46, 4.35, 14.86], [0.0, 0.0, 16.09], [0.0, 3.12, 16.75], [0.0, 0.0, 17.98], [1.46, 3.12, 17.98], [1.46, 5.0, 17.98], [1.46, 1.23, 17.98], [0.0, 3.12, 19.21], [0.0, 6.23, 7.4], [0.0, 9.35, 8.63], [1.46, 6.23, 8.63], [1.46, 8.12, 8.63], [1.46, 10.58, 8.63], [0.0, 6.23, 9.86], [0.0, 9.35, 10.52], [0.0, 6.23, 11.75], [1.46, 9.35, 11.75], [1.46, 11.23, 11.75], [1.46, 7.46, 11.75], [0.0, 9.35, 12.98], [0.0, 6.23, 13.63], [0.0, 9.35, 14.86], [1.46, 6.23, 14.86], [1.46, 8.12, 14.86], [1.46, 10.58, 14.86], [0.0, 6.23, 16.09], [0.0, 9.35, 16.75], [0.0, 6.23, 17.98], [1.46, 9.35, 17.98], [1.46, 11.23, 17.98], [1.46, 7.46, 17.98], [0.0, 9.35, 19.21], [2.91, 0.0, 7.4], [2.91, 3.12, 8.63], [4.37, 0.0, 8.63], [4.37, 1.89, 8.63], [4.37, 4.35, 8.63], [2.91, 0.0, 9.86], [2.91, 3.12, 10.52], [2.91, 0.0, 11.75], [4.37, 3.12, 11.75], [4.37, 5.0, 11.75], [4.37, 1.23, 11.75], [2.91, 3.12, 12.98], [2.91, 0.0, 13.63], [2.91, 3.12, 14.86], [4.37, 0.0, 14.86], [4.37, 1.89, 14.86], [4.37, 4.35, 14.86], [2.91, 0.0, 16.09], [2.91, 3.12, 16.75], [2.91, 0.0, 17.98], [4.37, 3.12, 17.98], [4.37, 5.0, 17.98], [4.37, 1.23, 17.98], [2.91, 3.12, 19.21], [2.91, 6.23, 7.4], [2.91, 9.35, 8.63], [4.37, 6.23, 8.63], [4.37, 8.12, 8.63], [4.37, 10.58, 8.63], [2.91, 6.23, 9.86], [2.91, 9.35, 10.52], [2.91, 6.23, 11.75], [4.37, 9.35, 11.75], [4.37, 11.23, 11.75], [4.37, 7.46, 11.75], [2.91, 9.35, 12.98], [2.91, 6.23, 13.63], [2.91, 9.35, 14.86], [4.37, 6.23, 14.86], [4.37, 8.12, 14.86], [4.37, 10.58, 14.86], [2.91, 6.23, 16.09], [2.91, 9.35, 16.75], [2.91, 6.23, 17.98], [4.37, 9.35, 17.98], [4.37, 11.23, 17.98], [4.37, 7.46, 17.98], [2.91, 9.35, 19.21], [0.4, 5.17, 32.92], [4.83, 7.24, 31.75], [1.79, 7.26, 31.75], [3.31, 9.33, 30.9], [0.4, 7.25, 29.57], [4.76, 9.33, 28.58], [1.85, 9.34, 28.58], [3.31, 7.26, 27.48], [0.4, 5.18, 26.28], [4.77, 7.29, 25.16], [1.85, 7.29, 25.15], [3.34, 9.33, 24.04], [0.36, 7.33, 22.84], [4.71, 5.18, 21.98], [1.82, 5.16, 22.09], [3.22, 7.04, 20.81], [0.4, 9.33, 32.92], [4.83, 11.4, 31.75], [1.79, 11.41, 31.75], [3.31, 1.02, 30.9], [0.4, 11.41, 29.57], [4.76, 1.02, 28.58], [1.85, 1.03, 28.58], [3.31, 11.41, 27.48], [0.4, 9.34, 26.28], [4.77, 11.38, 25.16], [1.85, 11.38, 25.15], [3.32, 0.99, 24.24], [0.35, 11.34, 22.84], [4.72, 9.33, 21.79], [1.89, 9.33, 21.89], [3.22, 11.63, 20.81], [0.4, 1.02, 32.92], [4.83, 3.09, 31.75], [1.79, 3.1, 31.75], [3.31, 5.17, 30.9], [0.4, 3.1, 29.57], [4.76, 5.18, 28.58], [1.85, 5.18, 28.58], [3.31, 3.1, 27.48], [0.4, 1.03, 26.28], [4.74, 3.11, 25.24], [1.85, 3.1, 25.21], [3.32, 5.21, 24.23], [0.32, 3.1, 22.97], [4.71, 1.02, 21.99], [1.82, 1.04, 22.09], [3.23, 3.1, 21.21]], "relaxed_positions_A": [[0.0, 0.0, 7.4], [0.0, 3.12, 8.63], [1.46, 0.0, 8.63], [1.46, 1.89, 8.63], [1.46, 4.35, 8.63], [0.0, 0.0, 9.86], [0.0, 3.12, 10.52], [0.0, 0.0, 11.75], [1.46, 3.12, 11.75], [1.46, 5.0, 11.75], [1.46, 1.23, 11.75], [0.0, 3.12, 12.98], [0.0, 0.0, 13.63], [0.01, 3.12, 14.85], [1.47, 0.01, 14.82], [1.46, 1.89, 14.86], [1.46, 4.34, 14.86], [0.01, 0.01, 16.07], [0.04, 3.12, 16.75], [0.01, 0.0, 17.81], [1.41, 3.12, 18.04], [1.46, 5.03, 18.09], [1.46, 1.2, 18.09], [-0.03, 3.12, 19.2], [0.0, 6.23, 7.4], [0.0, 9.35, 8.63], [1.46, 6.23, 8.63], [1.46, 8.12, 8.63], [1.46, 10.58, 8.63], [0.0, 6.23, 9.86], [0.0, 9.35, 10.52], [0.0, 6.23, 11.75], [1.46, 9.35, 11.75], [1.46, 11.23, 11.75], [1.46, 7.46, 11.75], [0.0, 9.35, 12.98], [0.0, 6.23, 13.63], [-0.01, 9.35, 14.9], [1.47, 6.22, 14.82], [1.45, 8.12, 14.88], [1.45, 10.58, 14.88], [0.01, 6.22, 16.07], [-0.01, 9.35, 16.83], [0.01, 6.23, 17.81], [1.4, 9.35, 18.12], [1.41, 11.27, 18.11], [1.41, 7.42, 18.12], [-0.08, 9.35, 19.36], [2.91, 0.0, 7.4], [2.91, 3.12, 8.63], [4.37, 0.0, 8.63], [4.37, 1.89, 8.63], [4.37, 4.35, 8.63], [2.91, 0.0, 9.86], [2.91, 3.12, 10.52], [2.91, 0.0, 11.75], [4.37, 3.12, 11.75], [4.37, 5.0, 11.75], [4.37, 1.23, 11.75], [2.91, 3.12, 12.98], [2.91, 0.0, 13.63], [2.92, 3.12, 14.89], [4.36, -0.01, 14.82], [4.37, 1.89, 14.87], [4.37, 4.35, 14.88], [2.9, 0.01, 16.08], [2.91, 3.12, 16.8], [2.91, -0.0, 17.87], [4.44, 3.12, 17.94], [4.4, 5.05, 18.06], [4.4, 1.19, 18.06], [3.01, 3.12, 19.29], [2.91, 6.23, 7.4], [2.91, 9.35, 8.63], [4.37, 6.23, 8.63], [4.37, 8.12, 8.63], [4.37, 10.58, 8.63], [2.91, 6.23, 9.86], [2.91, 9.35, 10.52], [2.91, 6.23, 11.75], [4.37, 9.35, 11.75], [4.37, 11.23, 11.75], [4.37, 7.46, 11.75], [2.91, 9.35, 12.98], [2.91, 6.23, 13.63], [2.9, 9.35, 14.92], [4.36, 6.24, 14.82], [4.36, 8.12, 14.89], [4.36, 10.58, 14.89], [2.9, 6.22, 16.08], [2.87, 9.35, 16.83], [2.91, 6.23, 17.87], [4.35, 9.35, 18.05], [4.39, 11.24, 17.99], [4.39, 7.45, 18.0], [2.82, 9.35, 19.31], [0.99, 5.19, 32.76], [5.42, 7.25, 31.59], [2.38, 7.27, 31.59], [3.91, 9.34, 30.74], [0.99, 7.26, 29.41], [5.36, 9.34, 28.42], [2.44, 9.35, 28.42], [3.9, 7.27, 27.32], [0.99, 5.19, 26.12], [5.37, 7.3, 25.05], [2.45, 7.28, 25.02], [3.95, 9.35, 23.8], [0.96, 7.35, 22.67], [5.27, 5.28, 21.93], [2.4, 5.16, 22.08], [3.73, 7.0, 20.74], [0.99, 9.34, 32.76], [5.42, 11.41, 31.59], [2.38, 11.42, 31.59], [3.91, 1.03, 30.74], [0.99, 11.42, 29.41], [5.36, 1.03, 28.42], [2.44, 1.04, 28.42], [3.9, 11.42, 27.32], [0.99, 9.35, 26.12], [5.37, 11.4, 25.05], [2.45, 11.41, 25.02], [3.93, 1.0, 24.13], [0.96, 11.35, 22.67], [5.4, 9.35, 21.49], [2.66, 9.34, 21.52], [3.74, 11.69, 20.74], [0.99, 1.03, 32.76], [5.42, 3.1, 31.59], [2.38, 3.11, 31.59], [3.91, 5.19, 30.74], [0.99, 3.11, 29.41], [5.36, 5.19, 28.42], [2.44, 5.19, 28.42], [3.9, 3.11, 27.32], [0.99, 1.04, 26.12], [5.34, 3.11, 25.11], [2.45, 3.12, 25.02], [3.93, 5.23, 24.13], [0.86, 3.11, 22.8], [5.27, 0.95, 21.93], [2.4, 1.07, 22.08], [3.76, 3.11, 21.05]], "largest_force_eV_per_A": 0.069}, "notes_on_the_results": {"warnings": ["Of CrO₂'s 32 moments, 2 collapsed in its slab alone. No other order was tried, and the values belong to those states."]}, "run_times": ["structure search with the learned potential PET-MAD and D3 (144 atoms): 105 s on 16 vCPUs (Intel Xeon).", "r²SCAN+rVV10 relaxation of a slab in our DFT code, 6 runs (48 to 144 atoms): 92 to 3,821 s each on 16 vCPUs (AMD EPYC, Intel Xeon).", "r²SCAN+rVV10 single point of a slab in our DFT code (144 atoms): 533 s on 60 vCPUs (AMD EPYC).", "r²SCAN+rVV10 single point of a slab in our DFT code, 2 runs (48 to 96 atoms): 148 to 247 s each on 16 vCPUs (AMD EPYC, Intel Xeon)."]}